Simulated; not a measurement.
{"formula": "Cr2ZrSe4", "space_group": "C2/m", "property": "band gap", "method": {"name": "HSE06, without phonons or spin–orbit coupling", "program": "dft", "known_error": "In our tests HSE06 left no gap in two magnets that are measured to have one of about 1 eV or more."}, "notes": ["The calculation keeps the crystal's symmetry, so it could miss a gap that needs orbitals or charges to order, or atoms to pair.", "The remaining notes are on the crystal's structure and ground state.", "Without a U, r²SCAN can turn an insulating sulfide or selenide with moments into a metal, as r²SCAN did GaV₄S₈ in our tests, though most such metals had no gap in HSE06 either.", "r²SCAN can give a metal moments that are too large, or that the real one lacks, and can choose the wrong order.", "r²SCAN puts the magnetic metals Cr, Fe and Co too low in energy beside many of their compounds, so this crystal's energy above the hull may be too high."], "values": {"band_gap_eV": 0.0}, "structure": {"cell": {"a": 14.071, "b": 3.705, "c": 6.573, "beta": 118.25}, "sites": [["Cr", "4i", 0.2599, 0, 0.2417], ["Zr", "2a", 0, 0, 0], ["Se", "4i", 0.1293, 0, 0.8034], ["Se", "4i", 0.3635, 0, 0.6983]], "relaxed_in": "r²SCAN", "starting_structure": "a calculated one from the Open Quantum Materials Database"}, "ground_state": {"method": "r²SCAN", "program": "dft", "energy_above_hull_meV_per_atom": 42, "band_gap_eV": 0.0, "magnetic_order": "ferromagnetic"}, "notes_on_the_results": {"notes": ["Neither spin has a gap at the Fermi level in HSE06."]}, "run_times": {"this_property": ["HSE06 single point with band energies, 2 runs (7 atoms, 108 k-points, bands at 12 k-points, spin-polarised): 50 to 66 s each on 16 vCPUs (AMD EPYC).", "PBEsol+U single point, 6 runs (7 atoms, 16 k-points, spin-polarised): 6 to 9 s each on 4 vCPUs (AMD EPYC), summing to 44 s.", "PBEsol+U search for the lowest filling of the orbitals (7 atoms, 16 k-points, spin-polarised, light settings): 8 s on 4 vCPUs (AMD EPYC).", "Together these used 34 vCPU-minutes."]}}